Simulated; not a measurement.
{"formula": "Cs6AlSb3", "space_group": "P2_1/m", "property": "spin–orbit splittings at the band edges", "method": {"name": "r²SCAN with spin–orbit coupling", "program": "dft", "known_error": "In our tests on 11 semiconductors with no atom heavier than tellurium, r²SCAN's split-off energies were typically 5% under the measured ones (in Carrier and Wei, arXiv:cond-mat/0403409), while its gaps are usually too narrow, and its spin splittings have had only one test against measurement (Sakano et al., arXiv:1205.3005)."}, "notes": ["The bands, and so the gap, were made self-consistent with spin–orbit coupling, with no atom moved.", "The crystal has an inversion, which with time reversal keeps every level twofold, so no band's spins are split.", "Coordinates of k are in the reciprocal axes of the conventional cell.", "The remaining notes are on the crystal's structure and ground state.", "Without spin–orbit coupling, a narrow gap in r²SCAN+rVV10 of a compound of Sb, Te, Hg or Tl can be too wide as well as too narrow."], "structure": {"cell": {"a": 10.8, "b": 6.486, "c": 12.664, "beta": 101.09}, "sites": [["Cs", "2e", 0.0429, 0.25, 0.0776], ["Cs", "2e", 0.0516, 0.25, 0.4462], ["Cs", "2e", 0.37, 0.25, 0.9823], ["Cs", "2e", 0.3821, 0.25, 0.3262], ["Cs", "2e", 0.3998, 0.25, 0.6348], ["Cs", "2e", 0.7414, 0.25, 0.215], ["Al", "2e", 0.826, 0.25, 0.7209], ["Sb", "2e", 0.0728, 0.25, 0.7678], ["Sb", "2e", 0.6902, 0.25, 0.8762], ["Sb", "2e", 0.7125, 0.25, 0.5182]], "relaxed_in": "r²SCAN+rVV10", "starting_structure": "a measured one from the Crystallography Open Database"}, "values": {"r²SCAN_gap_without_the_coupling_eV": 1.1, "r²SCAN_gap_with_the_coupling_eV": 1.07, "valence_top_at": "zone-boundary point k = (0.5, 0, 0)", "conduction_bottom_at": "Γ", "valence_spin_splitting_meV": 0, "valence_spin_splitting_coefficient_α_eV_Å": 0, "conduction_spin_splitting_meV": 0, "conduction_spin_splitting_coefficient_α_eV_Å": 0}, "ground_state": {"method": "r²SCAN+rVV10", "program": "dft", "energy_above_hull_meV_per_atom": 0, "magnetic_order": "none"}, "notes_on_the_results": {"notes": ["Without the coupling, neither edge is a threefold level that lies clear of the other bands, so no split-off energy is given."]}, "run_times": {"this_property": ["r²SCAN single point (20 atoms, 12 k-points): 20 s on 4 vCPUs (AMD EPYC).", "r²SCAN single point (20 atoms, 50 k-points): 14 s on 16 vCPUs (AMD EPYC).", "r²SCAN single point with band energies, 2 runs (20 atoms, 12 k-points): 15 s (bands at 20 k-points) and 28 s (bands at 48 k-points) on 16 vCPUs (AMD EPYC).", "r²SCAN+SOC single point with band energies (20 atoms, 12 k-points, with a search for the band edges over many further k-points): 91 s on 16 vCPUs (Intel Xeon).", "Together these used 41 vCPU-minutes."]}}